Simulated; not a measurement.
{"formula": "NiPt6Al", "space_group": "Fmmm", "property": "electric field gradients and quadrupole couplings", "method": {"name": "r²SCAN", "program": "our DFT code", "known_error": "These runs use our DFT code's usual PAW data, as the ground state did."}, "notes": ["The gradients are for atoms at rest. Vzz is the tensor's principal value of largest size. A coupling is the size of eQVzz/h, for the isotope's tabulated quadrupole moment Q (Stone, IAEA, INDC(NDS)-0833, 2021). A site's number counts its element's sites in the structure's order.", "Spin–orbit coupling is left out, which can move the gradients at and beside Pt. In our tests it moved some heavy elements' by next to nothing, and Bi's in Bi₂Se₃ by over half.", "The gradients are those of the magnetic state, whose order, uneven filling of the orbitals or slight distortion can give a site a gradient or an asymmetry that the structure's symmetry forbids. Where it makes a site's atoms differ, the largest is given. An NQR line leaves out the hyperfine field of that order, which would split it.", "The remaining notes are on the crystal's structure and ground state.", "r²SCAN can give a metal moments that are too large, or that the real one lacks, and can choose the wrong order."], "caution": "Some of these results are doubtful; see the notes after them.", "values": {"sites": {"Ni": {"Vzz_1e21_V_per_m2": 1.55, "asymmetry": 0.5, "isotope": "61Ni", "quadrupole_coupling_size_MHz": 6.07, "highest_NQR_line_MHz": 3.16}, "Pt1": {"Vzz_1e21_V_per_m2": 1.23, "asymmetry": 0.53, "Vzz_axis": "along a (towards a neighbouring Pt)"}, "Pt2": {"Vzz_1e21_V_per_m2": -2.3, "asymmetry": 0.68, "Vzz_axis": "along c (towards a neighbouring Pt)"}, "Al": {"Vzz_1e21_V_per_m2": -1.17, "asymmetry": 0.38, "isotope": "27Al", "quadrupole_coupling_size_MHz": 4.13, "highest_NQR_line_MHz": 1.21}}}, "structure": {"cell": {"a": 5.467, "b": 7.403, "c": 11.527}, "sites": [["Ni", "4a", 0, 0, 0], ["Pt", "8i", 0, 0, 0.2471], ["Pt", "16j", 0.25, 0.25, 0.1173], ["Al", "4b", 0, 0, 0.5]], "relaxed_in": "r²SCAN", "starting_structure": "a calculated one from the Alexandria database"}, "ground_state": {"method": "r²SCAN", "program": "our DFT code", "energy_above_hull_meV_per_atom": 75, "magnetic_order": "ferromagnetic"}, "notes_on_the_results": {"notes": ["By Löwdin's projections in our DFT code, Pt1's d orbitals hold 9.00 electrons, and dxy + dx²−y² − (dxz + dyz)/2 − dz² is +0.12, with z along the axis of Vzz; Pt2's d orbitals hold 9.00 electrons, and dxy + dx²−y² − (dxz + dyz)/2 − dz² is −0.01, with z along the axis of Vzz. These counts move charge from anions to cations, so they compare only between sites with like neighbours, and to about 0.03 electron. A positive imbalance makes Vzz more positive, but uneven p orbitals, which aren't counted, often outweigh it.", "The gradient at Pt1 and Pt2 is what is left of large parts that cancel.", "The gradient at Ni is less sure than the known error says. In our repeats of gradients over 0.3 × 10²¹ V/m² that passed our other checks, our DFT code's and VASP's sizes differed by over a quarter at 17 of 48 sites of Ni, against 4% of the sites of most other elements.", "At Ni and Al, a coarser mesh of k-points may change the gradient by up to a quarter, or by 0.04 × 10²¹ V/m² where it is small.", "We haven't compared a gradient at Pt1 and Pt2 with measurement, so the known error doesn't cover it."]}, "run_times": {"this_property": ["Our DFT code, r²SCAN single point with electric field gradients (8 atoms, 3,888 k-points, spin-polarised): 3.6 min on 16 vCPUs (Intel Xeon).", "Our DFT code, r²SCAN single point with electric field gradients on a coarser k-mesh as a check (8 atoms, 1,536 k-points, spin-polarised): 95 s on 16 vCPUs (Intel Xeon).", "Our DFT code, r²SCAN single point (8 atoms, 1,152 k-points, spin-polarised): 76 s on 16 vCPUs (Intel Xeon).", "Together these used 1.7 vCPU-hours."]}}